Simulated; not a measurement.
{"formula": "Cu2F5", "space_group": "P-1", "property": "band gap and magnetic moments under pressure", "method": {"name": "r²SCAN, from cells of slightly less and more volume with the shape and atoms relaxed, at 0 K", "program": "dft", "known_error": "In our tests of r²SCAN on nine mostly stiff crystals without moments, the gap's dE/d ln V was on average 1.0 eV from the measured one and its dE/dP 7 meV per GPa, though a soft crystal's error per GPa can be many times that, and those tests say nothing of a magnet's slopes."}, "notes": ["The remaining notes are on the crystal's structure and ground state.", "r²SCAN can choose the wrong magnetic order, or give one to a crystal that really has none."], "caution": "Some of these results are doubtful; see the notes after them.", "structure": {"cell": {"a": 5.121, "b": 6.969, "c": 9.846, "alpha": 88.65, "beta": 89.16, "gamma": 69.22}, "sites": [["Cu", "1a", 0, 0, 0], ["Cu", "1b", 0, 0, 0.5], ["Cu", "1e", 0.5, 0.5, 0], ["Cu", "1h", 0.5, 0.5, 0.5], ["Cu", "2i", 0.1146, 0.3217, 0.2578], ["Cu", "2i", 0.3682, 0.1756, 0.7482], ["F", "2i", 0.0659, 0.1184, 0.6487], ["F", "2i", -0.0254, 0.1643, 0.1487], ["F", "2i", 0.0976, 0.743, 0.5927], ["F", "2i", 0.2041, 0.4521, 0.7965], ["F", "2i", 0.2669, 0.0904, 0.9149], ["F", "2i", 0.2505, 0.477, 0.3697], ["F", "2i", 0.2994, 0.7621, 0.0795], ["F", "2i", 0.3138, 0.3759, 0.1088], ["F", "2i", 0.4962, 0.2596, 0.5857], ["F", "2i", 0.4137, 0.0886, 0.3058]], "relaxed_in": "r²SCAN", "starting_structure": "a guess, made by putting other elements into another crystal's structure, and relaxing or resizing it with learned potentials"}, "values": {"gap_slope_with_pressure_meV_per_GPa": -19.7, "gap_slope_with_log_volume_eV": 0.87, "least_direct_gap_slope_with_log_volume_eV": 0.75, "log_moment_slope_with_log_volume": -0.55, "hydrostatic_bulk_modulus_GPa": 44.3}, "ground_state": {"method": "r²SCAN", "program": "dft", "energy_above_hull_meV_per_atom": 17, "band_gap_eV": 0.18, "magnetic_order": "antiferromagnetic"}, "notes_on_the_results": {"notes": ["With 1% less and more volume (steps of 0.01 in ln V), and the shape and atoms relaxed, in the same magnetic order, the pressure changes by +0.46 and −0.43 GPa, which is a bulk modulus of 44.3 GPa. Each 1% of volume changes a by 0.70%, b by 0.10% and c by 0.21%, and the angles too.", "The r²SCAN gap changes by −8 meV when squeezed and by +9 meV when stretched, so dE/d ln V is 0.87 eV and dE/dP is −19.7 meV per GPa.", "The least direct gap changes by −7 meV when squeezed and by +8 meV when stretched, so its dE/d ln V is 0.75 eV and its dE/dP is −16.9 meV per GPa.", "The integral of the spin density's size, which is 0.32 μB per atom, changes by +0.52% when squeezed and by −0.58% when stretched, so d ln m/d ln V is −0.55.", "A slope of under 1 eV in the volume is within the method's error, so even its sign is unsure.", "The remaining notes are on the crystal's structure and ground state.", "The crystal's relaxation moved far from the starting structure.", "Started from a learned potential's guess instead, DFT relaxes the crystal into another form, with space group P-1 and 12.11 Å³ per atom, which is 14 meV per atom lower, and which the energy above the hull doesn't count.", "Without a U, the gap in r²SCAN of a compound with moments on an open d shell can be several times too narrow."]}, "run_times": {"this_property": ["r²SCAN relaxation in a fixed cell, 11 runs (56 atoms, 60 k-points, spin-polarised): from 58 s (2 steps) to 5.8 min (5 steps) on 16 vCPUs, summing to 32 min.", "r²SCAN single point with band energies, 3 runs (56 atoms, 60 k-points, bands at 130 k-points, spin-polarised): 2.8 to 3.3 min each on 16 vCPUs (Intel Xeon), summing to 9.3 min.", "Together these used 11 vCPU-hours."]}}